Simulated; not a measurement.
{"formula": "CaAu4In", "space_group": "Cmmm", "property": "electric field gradients and quadrupole couplings", "method": {"name": "r²SCAN", "program": "dft", "known_error": "These runs use's own PAW data, which differ from the ground state's."}, "notes": ["The gradients are for atoms at rest. Vzz is the tensor's principal value of largest size. A coupling is the size of eQVzz/h, for the isotope's tabulated quadrupole moment Q (Stone, IAEA, INDC(NDS)-0833, 2021). A site's number counts its element's sites in the structure's order.", "Spin–orbit coupling is left out, which can move the gradients at and beside Au and In. In our tests it moved some heavy elements' by next to nothing, and Bi's in Bi₂Se₃ by over half."], "caution": "Some of these results are doubtful; see the notes after them.", "values": {"sites": {"Ca": {"Vzz_1e21_V_per_m2": -0.67, "asymmetry": 0.18, "isotope": "43Ca", "quadrupole_coupling_size_MHz": 0.664, "highest_NQR_line_MHz": 0.142}, "Au1": {"Vzz_1e21_V_per_m2": 12.7, "asymmetry": 0.17, "Vzz_axis": "along a", "isotope": "197Au", "quadrupole_coupling_size_MHz": 168, "highest_NQR_line_MHz": 84.6}, "Au2": {"Vzz_1e21_V_per_m2": 9.78, "asymmetry": 0.49, "Vzz_axis": "along c", "isotope": "197Au", "quadrupole_coupling_size_MHz": 129, "highest_NQR_line_MHz": 67.2}, "In": {"Vzz_1e21_V_per_m2": 0.88, "asymmetry": 0.59, "isotope": "115In", "quadrupole_coupling_size_MHz": 16.4, "highest_NQR_line_MHz": 2.66}}}, "structure": {"cell": {"a": 5.182, "b": 8.927, "c": 5.159}, "sites": [["Ca", "2a", 0, 0, 0], ["Au", "4i", 0, 0.3358, 0], ["Au", "4j", 0, 0.1715, 0.5], ["In", "2c", 0.5, 0, 0.5]], "relaxed_in": "r²SCAN", "starting_structure": "a calculated one from the Alexandria database"}, "ground_state": {"method": "r²SCAN", "program": "dft", "energy_above_hull_meV_per_atom": 68, "magnetic_order": "none"}, "notes_on_the_results": {"notes": ["By Löwdin's projections in the DFT code, Au1's d orbitals hold 9.72 electrons, and dxy + dx²−y² − (dxz + dyz)/2 − dz² is −0.02, with z along the axis of Vzz; Au2's d orbitals hold 9.71 electrons, and dxy + dx²−y² − (dxz + dyz)/2 − dz² is −0.02, with z along the axis of Vzz. These counts move charge from anions to cations, so they compare only between sites with like neighbours, and to about 0.03 electron. A positive imbalance makes Vzz more positive, but uneven p orbitals, which aren't counted, often outweigh it.", "The gradient at Au1 and Au2 is less sure than the known error says. Those of linear gold(I) were 11 to 38% too small, and those of square-planar gold(III) up to 1.9 mm/s off, most of all where the measured one is near zero.", "At Ca and In, a coarser mesh of k-points may change the gradient by up to a quarter, or by 0.04 × 10²¹ V/m² where it is small."]}, "run_times": {"this_property": ["r²SCAN single point with electric field gradients (6 atoms, 3,456 k-points): 84 s on 4 vCPUs (Intel Xeon).", "r²SCAN single point with electric field gradients on a coarser k-mesh as a check (6 atoms, 1,536 k-points): 68 s on 4 vCPUs (Intel Xeon).", "r²SCAN single point (6 atoms, 720 k-points): 52 s on 4 vCPUs (Intel Xeon).", "Together these used 14 vCPU-minutes."]}}